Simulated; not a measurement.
{"formula": "LiPrGe2", "space_group": "Pnma", "property": "surface energy and work function", "of": {"face": "(1 0 2)", "termination": "Pr, with Pr at 0.17 Å and Li at 0.61 Å beneath it as cut"}, "method": {"name": "r²SCAN on a slab", "program": "our DFT code", "known_error": "In our r²SCAN tests, work functions were 0.2 eV too low on average and up to 0.7 (37 faces of 16 crystals), and five elements' mean surface energies within 21% of measurement; compounds' are untested."}, "notes": ["The surface stress is rough: in our test on one face of a metal, it went from 0.8 to 1.9 N/m with the mesh and the thickness.", "The cut breaks 15.9 Li–Pr (3.53 to 3.54 Å), 15.9 Pr–Ge (3.16 to 3.42 Å), 5.3 Li–Ge (2.59 to 2.64 Å) and 2.6 Li–Li (3.10 Å) bonds per nm², for the two new faces together.", "The slab is bare and stoichiometric. A learned potential (PET-OMat) chose its cut and starting positions, from which r²SCAN relaxed it. A reconstruction may have been missed, and no other thickness was tried.", "The remaining notes are on the crystal's structure and ground state.", "Pr is calculated as trivalent, with its 4f electrons held in the core, so their moment and levels are left out. Its PAW file is pslibrary's, regenerated with an added f projector that was set by agreement with VASP."], "caution": "The crystal's structure or ground state is in some doubt; see the notes after the results.", "values": {"surface_energy_J_per_m2": 0.88, "work_function_eV": 2.48, "tensile_surface_stress_averaged_over_directions_N_per_m": 0.3, "outer_atoms_move_out_from_slab_middle_A": {"Pr": -0.28}}, "structure": {"cell": {"a": 7.866, "b": 3.965, "c": 10.774}, "sites": [["Li", "4c", 0.0081, 0.25, 0.1107], ["Pr", "4c", 0.3611, 0.25, 0.8651], ["Ge", "4c", 0.2795, 0.25, 0.5687], ["Ge", "4c", 0.342, 0.25, 0.1822]], "relaxed_in": "r²SCAN", "starting_structure": "a measured one from the Crystallography Open Database", "slab": {"atoms": 48, "thickness_A": 13.3, "surface_cell": {"a": 3.96, "b": 19.07, "gamma": 90.0}}}, "ground_state": {"method": "r²SCAN", "program": "our DFT code", "energy_above_hull_meV_per_atom": 0, "magnetic_order_without_4f_moments": "none"}, "notes_on_the_results": {"notes": ["The remaining notes are on the crystal's structure and ground state.", "Learned potentials relaxed some other structures of this formula and put them higher, and DFT didn't calculate them, so one may still be lower."]}, "run_times": {"this_property": ["The learned potential PET-OMat, first guess at the structure, which DFT may not use (16 atoms): 9 s on 4 vCPUs (Intel Xeon).", "The learned potential PET-OMat, screening and relaxations of candidate slabs, 3 runs (at most 112 atoms): from 48 s (1 face) to 3.6 min (14 faces) on 16 vCPUs (AMD EPYC), summing to 5.4 min.", "Our DFT code, r²SCAN relaxation in a fixed cell, 4 runs (cell with vacuum): from 22 s (16 atoms, 50 k-points, 6 steps) to 72 s (32 atoms, 40 k-points, 6 steps) on 16 vCPUs, summing to 3.0 min.", "Our DFT code, r²SCAN single point, 7 runs: from 18 s (16 atoms, 98 k-points, cell with vacuum) to 83 s (48 atoms, 42 k-points, cell with vacuum) on 16 vCPUs (Intel Xeon), summing to 4.7 min.", "Together these used 3.5 vCPU-hours.", "These runs were for 4 cuts of its faces together."]}}